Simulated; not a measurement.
{"material": "Pm-3m ScPt(110) on Fm-3m TiC(100)", "family": "joints between two conductors", "design": {"substrate": "TiC", "film": "ScPt", "fit": 1}, "method": "One abrupt interface between two stoichiometric slabs in vacuum, at 0 K, with the film strained to the substrate. Indices are on the axes of each space group's standard setting. Each crystal was relaxed beforehand in r²SCAN+rVV10 in VASP. The learned potential PET-MAD ranked its faces and endings, and with D3 chose the arrangement, and but for magnetic metals and some other magnets set the film's thinning and inner displacements and each slab's far face, which DFT holds as they are. r²SCAN+rVV10 in our DFT code (PAW, 480 eV, dipole correction) relaxed up to 6 Å on each side of the interface, and the same atoms of each slab alone, for up to three pairs of endings. The values are those of the pair with the highest work of separation less the cost of its two cuts, which is the potential's less what the bare slabs gain in DFT.", "check_against_measurements": {"summary": "The works were compared with published values for 30 pairs. The 6 pairs of solid elements, whose values rest on estimated surface energies, were 0.27 J/m² off (root mean square), but the 24 of a metal on a carbide, nitride or boride, mostly measured as liquid drops and then raised by 28% (the median by which the solid metals' calculated surface energies exceed their liquids' measured surface tensions), were 1.3 J/m² too high on average, and their differences hardly beat predicting none (1.15 against 1.26 J/m²). The work functions of 41 faces, nearly all of elements, were 0.31 eV off, and 0.11 eV too low on average. Works between other compounds, and the distance, are unchecked. About a fifth of the library was added after this comparison: most of its magnets, ordered alloys and semimetals, every crystal of over 24 atoms, and those with Pr, Nd or a noble gas.", "properties": {"work of separation": {"bar": "missed, with an error in a change of 1.18 J/m², against a bar of 0.45 and 1.44 for predicting no change", "least_change_taken_as_resolved": "1.45 J/m²"}, "contact potential": {"bar": "missed, with an error in a change of 0.41 eV, against a bar of 0.30 and 0.82 for predicting no change", "least_change_taken_as_resolved": "0.45 eV"}}}, "warnings": ["Nothing tests how far the two crystals would react in time, or whether this interface could be grown. Other faces, endings or oxygen contents can give very different values."], "substrate": {"formula": "TiC", "space_group": "Fm-3m", "lattice_lengths_A": [4.326, 4.326, 4.326], "face": "(100)", "cells_in_the_ending": 1, "outer_planes_before_relaxing": "TiC, TiC at 2.2 Å", "on_the_relaxed_bare_face": "each element's outermost atom lies at a depth of 0.0 Å for C and 0.1 Å for Ti", "bare_work_function_eV": 4.64}, "film": {"formula": "ScPt", "space_group": "Pm-3m", "lattice_lengths_A": [3.282, 3.282, 3.282], "face": "(110)", "cells_in_the_ending": 1, "outer_planes_before_relaxing": "ScPt, ScPt at 2.3 Å", "on_the_relaxed_bare_face": "each element's outermost atom lies at a depth of 0.0 Å for Sc and 0.2 Å for Pt", "note": "The lattice lengths are the unstrained crystal's, and the bare levels the strained film's.", "bare_work_function_eV": 3.69}, "fit": "6 cells of ScPt(110) on 10 of TiC(100), with [001] along [01-2], in 93.6 Å² and 180 atoms; the film is strained by +4.2% and −1.8% in the plane and −0.4% along its normal", "values": {"work_of_separation_J_per_m2": 2.36, "shortest_distance_across_A": 2.1, "contact_potential_eV": -0.96}, "standard_errors": {}, "definitions": {"work_of_separation_J_per_m2": "The energy to part the interface into two relaxed slabs, with the film still strained.", "shortest_distance_across_A": "The shortest distance between an atom of the substrate and one of the film.", "contact_potential_eV": "The film's work function less the substrate's, on the bare faces that join."}, "search": ["the learned potential PET-MAD, with D3's dispersion, relaxed 32 placings, and has a work of separation of 2.77 J/m² for this one", "TiC ends, before relaxing and in one cell of its face, in TiC, TiC at 2.2 Å", "ScPt ends, before relaxing and in one cell of its face, in ScPt, ScPt at 2.3 Å"], "other_endings": [], "bonding": "shortest distance across 2.10 Å (Pt–C, the film's atom first); contacts within 1.17 times their covalent radii and 0.7 Å of both atoms' shortest: Pt–C 4.3 per nm² at 2.10–2.35 Å, Sc–C 7.5 per nm² at 2.26–2.69 Å, Pt–Ti 5.3 per nm² at 2.63–3.37 Å, Sc–Ti 6.4 per nm² at 2.71–3.24 Å", "structure": {"cell_A": [[3.059, 9.177, 0.0], [-9.177, 3.059, 0.0], [0.0, 0.0, 35.84]], "symbols": "Ti C Ti C Ti C Ti C Ti C Ti C Ti C Ti C Ti C Ti C Ti C Ti C Ti C Ti C Ti C Ti C Ti C Ti C Ti C Ti C Ti C Ti C Ti C Ti C Ti C Ti C Ti C Ti C Ti C Ti C Ti C Ti C Ti C Ti C Ti C Ti C Ti C Ti C Ti C Ti C Ti C Ti C Ti C Ti C Ti C Ti C Ti C Ti C Ti C Ti C Ti C Ti C Ti C Ti C Ti C Ti C Ti C Ti C Ti C Ti C Sc Pt Sc Pt Sc Pt Sc Pt Sc Pt Sc Pt Sc Pt Sc Pt Sc Pt Sc Pt Sc Pt Sc Pt Sc Pt Sc Pt Sc Pt Sc Pt Sc Pt Sc Pt Sc Pt Sc Pt Sc Pt Sc Pt Sc Pt Sc Pt Sc Pt Sc Pt Sc Pt Sc Pt Sc Pt Sc Pt", "substrate_atoms": 120, "positions_from_the_learned_potential_A": [[-4.59, 4.59, 6.89], [-6.12, 3.06, 6.79], [-6.12, 3.06, 8.98], [-4.59, 4.59, 8.96], [-4.59, 4.59, 11.12], [-6.12, 3.06, 11.12], [-6.11, 3.06, 13.28], [-4.59, 4.58, 13.29], [-4.59, 4.58, 15.43], [-6.12, 3.06, 15.46], [-6.11, 3.07, 17.51], [-4.55, 4.56, 17.68], [-4.59, 7.65, 6.89], [-6.12, 6.12, 6.79], [-6.12, 6.12, 8.98], [-4.59, 7.65, 8.96], [-4.59, 7.65, 11.12], [-6.12, 6.12, 11.12], [-6.12, 6.11, 13.28], [-4.59, 7.64, 13.28], [-4.6, 7.62, 15.41], [-6.11, 6.1, 15.48], [-6.12, 6.11, 17.58], [-4.57, 7.62, 17.6], [-4.59, 10.71, 6.89], [-6.12, 9.18, 6.79], [-6.12, 9.18, 8.98], [-4.59, 10.71, 8.96], [-4.59, 10.71, 11.12], [-6.12, 9.18, 11.12], [-6.12, 9.18, 13.27], [-4.59, 10.71, 13.29], [-4.6, 10.71, 15.41], [-6.12, 9.18, 15.43], [-6.13, 9.15, 17.44], [-4.58, 10.69, 17.68], [-1.53, 4.59, 6.89], [-3.06, 3.06, 6.79], [-3.06, 3.06, 8.98], [-1.53, 4.59, 8.96], [-1.53, 4.59, 11.12], [-3.06, 3.06, 11.12], [-3.07, 3.06, 13.27], [-1.53, 4.59, 13.29], [-1.53, 4.58, 15.42], [-3.05, 3.04, 15.48], [-3.06, 3.05, 17.54], [-1.53, 4.6, 17.62], [-1.53, 7.65, 6.89], [-3.06, 6.12, 6.79], [-3.06, 6.12, 8.98], [-1.53, 7.65, 8.96], [-1.53, 7.65, 11.12], [-3.06, 6.12, 11.12], [-3.06, 6.12, 13.27], [-1.53, 7.65, 13.29], [-1.52, 7.65, 15.41], [-3.06, 6.1, 15.45], [-3.05, 6.11, 17.47], [-1.53, 7.65, 17.58], [-4.59, 1.53, 6.89], [-3.06, 9.18, 6.79], [-3.06, 9.18, 8.98], [-1.53, 10.71, 8.96], [-4.59, 1.53, 11.12], [-3.06, 9.18, 11.12], [-3.06, 9.18, 13.27], [-1.53, 10.71, 13.29], [-4.59, 1.54, 15.43], [-3.07, 9.17, 15.42], [-3.09, 9.16, 17.41], [-1.58, 10.7, 17.64], [-7.65, 4.59, 6.89], [3.06, 9.18, 6.79], [-0.0, 0.0, 8.98], [-7.65, 4.59, 8.96], [-7.65, 4.59, 11.12], [3.06, 9.18, 11.12], [-6.11, 12.23, 13.27], [-7.65, 4.59, 13.29], [-7.64, 4.59, 15.42], [-0.0, 0.01, 15.48], [-9.11, 3.07, 17.53], [-7.67, 4.62, 17.69], [1.53, 4.59, 6.89], [-0.0, 3.06, 6.79], [-0.0, 3.06, 8.98], [1.53, 4.59, 8.96], [1.53, 4.59, 11.12], [-0.0, 3.06, 11.12], [0.01, 3.07, 13.26], [-7.65, 7.64, 13.28], [-7.64, 7.66, 15.41], [-0.0, 3.06, 15.44], [0.04, 3.12, 17.43], [1.53, 4.62, 17.61], [1.53, 7.65, 6.89], [-0.0, 6.12, 6.79], [-0.0, 6.12, 8.98], [1.53, 7.65, 8.96], [1.53, 7.65, 11.12], [-0.0, 6.12, 11.12], [0.0, 6.12, 13.27], [1.53, 7.65, 13.29], [1.53, 7.67, 15.43], [0.0, 6.13, 15.44], [-0.01, 6.15, 17.47], [1.51, 7.65, 17.7], [-1.53, 1.53, 6.89], [-0.0, 9.18, 6.79], [-0.0, 9.18, 8.98], [-1.53, 1.53, 8.96], [-1.53, 1.53, 11.12], [-0.0, 9.18, 11.12], [-0.0, 9.18, 13.27], [-1.53, 1.53, 13.31], [-1.53, 1.53, 15.37], [0.01, 9.19, 15.47], [-0.04, 9.2, 17.52], [-1.48, 1.49, 18.1], [-3.62, 7.11, 29.05], [-1.84, 4.82, 28.87], [-1.33, 6.35, 26.77], [-4.13, 5.58, 26.81], [-3.62, 7.11, 24.48], [-1.84, 4.82, 24.48], [-1.14, 6.28, 21.92], [-3.93, 5.61, 22.27], [-4.2, 7.64, 19.82], [-1.22, 4.52, 19.72], [0.96, 5.58, 29.05], [-6.43, 6.35, 28.87], [-5.92, 7.87, 26.77], [0.45, 4.05, 26.81], [0.97, 5.58, 24.48], [-6.42, 6.35, 24.48], [-5.81, 7.86, 22.33], [0.56, 4.0, 22.18], [1.44, 5.25, 19.83], [-6.37, 6.15, 20.39], [-4.64, 4.05, 29.05], [-2.86, 1.76, 28.87], [-2.35, 3.29, 26.77], [-5.15, 2.52, 26.81], [-4.64, 4.05, 24.48], [-2.86, 1.76, 24.48], [-2.13, 3.3, 22.19], [-4.76, 2.55, 22.16], [-4.4, 4.3, 19.92], [-2.63, 1.88, 20.02], [-0.06, 2.52, 29.05], [-7.45, 3.29, 28.87], [-6.94, 4.82, 26.77], [-0.57, 0.99, 26.81], [-0.05, 2.52, 24.48], [-7.44, 3.29, 24.48], [-6.81, 4.67, 22.38], [-0.47, 0.79, 22.19], [0.17, 2.12, 19.94], [-7.1, 3.32, 20.13], [-2.6, 10.17, 29.05], [-0.82, 7.88, 28.87], [-0.31, 9.4, 26.77], [-3.11, 8.64, 26.81], [-2.6, 10.17, 24.48], [-0.82, 7.87, 24.48], [-0.24, 9.35, 22.2], [-2.91, 8.49, 22.19], [-2.18, 10.35, 19.87], [-1.48, 7.79, 19.67], [1.98, 8.64, 29.05], [-5.41, 9.41, 28.87], [-4.9, 10.93, 26.77], [1.47, 7.11, 26.81], [1.99, 8.64, 24.48], [-5.4, 9.4, 24.48], [-4.68, 10.85, 22.18], [1.76, 7.01, 22.2], [1.55, 8.42, 19.87], [-5.26, 10.08, 19.74]], "relaxed_positions_A": [[-4.59, 4.59, 6.89], [-6.12, 3.06, 6.79], [-6.12, 3.06, 8.98], [-4.59, 4.59, 8.96], [-4.59, 4.59, 11.12], [-6.12, 3.06, 11.12], [-6.12, 3.06, 13.27], [-4.59, 4.59, 13.3], [-4.6, 4.58, 15.42], [-6.12, 3.07, 15.47], [-6.12, 3.06, 17.53], [-4.55, 4.56, 17.71], [-4.59, 7.65, 6.89], [-6.12, 6.12, 6.79], [-6.12, 6.12, 8.98], [-4.59, 7.65, 8.96], [-4.59, 7.65, 11.12], [-6.12, 6.12, 11.12], [-6.12, 6.12, 13.27], [-4.59, 7.64, 13.29], [-4.6, 7.62, 15.4], [-6.12, 6.11, 15.48], [-6.13, 6.11, 17.61], [-4.57, 7.62, 17.63], [-4.59, 10.71, 6.89], [-6.12, 9.18, 6.79], [-6.12, 9.18, 8.98], [-4.59, 10.71, 8.96], [-4.59, 10.71, 11.12], [-6.12, 9.18, 11.12], [-6.12, 9.18, 13.26], [-4.59, 10.71, 13.29], [-4.6, 10.71, 15.4], [-6.13, 9.18, 15.43], [-6.13, 9.15, 17.46], [-4.59, 10.69, 17.66], [-1.53, 4.59, 6.89], [-3.06, 3.06, 6.79], [-3.06, 3.06, 8.98], [-1.53, 4.59, 8.96], [-1.53, 4.59, 11.12], [-3.06, 3.06, 11.12], [-3.07, 3.06, 13.27], [-1.53, 4.59, 13.29], [-1.54, 4.59, 15.42], [-3.05, 3.04, 15.48], [-3.05, 3.04, 17.56], [-1.53, 4.59, 17.64], [-1.53, 7.65, 6.89], [-3.06, 6.12, 6.79], [-3.06, 6.12, 8.98], [-1.53, 7.65, 8.96], [-1.53, 7.65, 11.12], [-3.06, 6.12, 11.12], [-3.06, 6.12, 13.27], [-1.53, 7.65, 13.29], [-1.52, 7.65, 15.41], [-3.06, 6.11, 15.46], [-3.05, 6.1, 17.5], [-1.54, 7.65, 17.6], [-4.59, 1.53, 6.89], [-3.06, 9.18, 6.79], [-3.06, 9.18, 8.98], [-1.53, 10.71, 8.96], [-4.59, 1.53, 11.12], [-3.06, 9.18, 11.12], [-3.06, 9.17, 13.27], [-1.53, 10.71, 13.29], [-4.58, 1.54, 15.42], [-3.07, 9.17, 15.43], [-3.08, 9.15, 17.44], [-1.58, 10.7, 17.67], [-7.65, 4.59, 6.89], [3.06, 9.18, 6.79], [-0.0, 0.0, 8.98], [-7.65, 4.59, 8.96], [-7.65, 4.59, 11.12], [3.06, 9.18, 11.12], [-6.12, 12.24, 13.27], [-7.65, 4.59, 13.3], [-7.64, 4.59, 15.41], [-0.0, 0.01, 15.48], [-9.13, 3.07, 17.53], [-7.68, 4.61, 17.72], [1.53, 4.59, 6.89], [-0.0, 3.06, 6.79], [-0.0, 3.06, 8.98], [1.53, 4.59, 8.96], [1.53, 4.59, 11.12], [-0.0, 3.06, 11.12], [0.0, 3.07, 13.26], [-7.65, 7.65, 13.29], [-7.64, 7.65, 15.4], [-0.0, 3.06, 15.45], [0.01, 3.11, 17.45], [1.53, 4.62, 17.64], [1.53, 7.65, 6.89], [-0.0, 6.12, 6.79], [-0.0, 6.12, 8.98], [1.53, 7.65, 8.96], [1.53, 7.65, 11.12], [-0.0, 6.12, 11.12], [-0.0, 6.12, 13.27], [1.53, 7.65, 13.3], [1.53, 7.66, 15.41], [-0.0, 6.13, 15.45], [-0.02, 6.15, 17.5], [1.51, 7.64, 17.75], [-1.53, 1.53, 6.89], [-0.0, 9.18, 6.79], [-0.0, 9.18, 8.98], [-1.53, 1.53, 8.96], [-1.53, 1.53, 11.12], [-0.0, 9.18, 11.12], [-0.0, 9.17, 13.27], [-1.53, 1.53, 13.3], [-1.53, 1.53, 15.38], [0.01, 9.19, 15.48], [-0.03, 9.19, 17.54], [-1.49, 1.51, 17.98], [-3.59, 7.11, 29.15], [-1.81, 4.81, 28.97], [-1.3, 6.34, 26.87], [-4.11, 5.58, 26.91], [-3.59, 7.1, 24.58], [-1.81, 4.81, 24.58], [-1.14, 6.29, 21.96], [-3.91, 5.58, 22.36], [-4.2, 7.68, 19.86], [-1.23, 4.53, 19.75], [0.99, 5.58, 29.15], [-6.4, 6.34, 28.97], [-5.89, 7.87, 26.87], [0.48, 4.05, 26.91], [1.0, 5.57, 24.58], [-6.39, 6.34, 24.58], [-5.81, 7.87, 22.41], [0.56, 3.99, 22.25], [1.45, 5.22, 19.86], [-6.33, 6.16, 20.46], [-4.61, 4.05, 29.15], [-2.83, 1.75, 28.97], [-2.32, 3.28, 26.87], [-5.12, 2.52, 26.91], [-4.61, 4.05, 24.58], [-2.83, 1.75, 24.58], [-2.12, 3.29, 22.24], [-4.76, 2.6, 22.22], [-4.36, 4.34, 19.95], [-2.56, 1.86, 20.03], [-0.03, 2.52, 29.15], [-7.42, 3.28, 28.97], [-6.91, 4.81, 26.87], [-0.54, 0.99, 26.91], [-0.02, 2.52, 24.58], [-7.41, 3.28, 24.58], [-6.78, 4.68, 22.46], [-0.49, 0.85, 22.3], [0.2, 2.13, 19.97], [-7.06, 3.36, 20.18], [-2.58, 10.16, 29.15], [-0.79, 7.87, 28.97], [-0.28, 9.4, 26.87], [-3.09, 8.63, 26.91], [-2.57, 10.16, 24.58], [-0.79, 7.87, 24.58], [-0.23, 9.37, 22.25], [-2.92, 8.49, 22.28], [-2.12, 10.36, 19.9], [-1.48, 7.77, 19.7], [2.01, 8.63, 29.15], [-5.38, 9.4, 28.97], [-4.87, 10.93, 26.87], [1.5, 7.11, 26.91], [2.02, 8.63, 24.58], [-5.38, 9.4, 24.58], [-4.71, 10.87, 22.22], [1.73, 7.01, 22.32], [1.55, 8.36, 19.94], [-5.16, 10.14, 19.69]], "largest_force_eV_per_A": 0.043}, "run_times": ["structure search with the learned potential PET-MAD and D3 (180 atoms): 223 s on 16 vCPUs (AMD EPYC).", "r²SCAN+rVV10 relaxation of a slab in our DFT code, 3 runs (60 to 180 atoms): 53 to 656 s each on 16 vCPUs (Intel Xeon).", "r²SCAN+rVV10 single point of a slab in our DFT code, 3 runs (60 to 180 atoms): 82 to 567 s each on 16 vCPUs (Intel Xeon)."]}